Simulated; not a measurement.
{"formula": "Li3CeBi2Se6", "space_group": "C2/m", "property": "orbital make-up of the electronic states", "method": {"name": "r²SCAN, with Löwdin's projections of the states", "program": "our DFT code", "known_error": "In our tests on 61 crystals, our DFT code and VASP agreed within 0.05 eV on a centre and 1 point on a share nine times in ten, but another choice of orbitals often changes a share by 10 to 60% of itself, and typically moves a centre by 0.1 eV, or by 0.3 for an early metal's d and 0.7 for a metal's p."}, "notes": ["Our DFT code projects the states on free atoms' orbitals, made orthogonal by Löwdin's method, and our own script averages over energy, so counts and shares are approximate.", "A shell's centre is the mean energy of the middle 80% of its filled states, over all its element's atoms, and its marks are the means around their 10% and 90% points. Its count includes its share of the bonds, so a formally empty shell has one too.", "Energies are from the valence-band top, and states are counted down to −12 eV, or −17 for Ce 5d, Bi 6s, Bi 6p and Se 4p. A shell may have gaps between its marks, so its centre is a mean and needn't be a level. Weight in a distant band can pull a mark far out, and the centre too.", "The shares of the highest filled and the lowest empty state are means over any states that are degenerate with them. Those within 0.3 eV can differ, since a flatter band nearby can outweigh that state.", "The rest of the states lies in shells that aren't named, such as most elements' outer s, or in no orbital, as between the atoms. Most metals' empty p shells aren't projected on, so their neighbours' counts and shares take in part of that weight.", "The d shell of Ce is wide enough to take in part of the neighbours' states, so its weight in the filled states can be too high.", "These states are calculated without spin–orbit coupling, which would split Bi 6p, Ce 4f and Se 4p, and could mix or swap the make-up of the band edges.", "The remaining notes are on the crystal's structure and ground state.", "r²SCAN leaves the 4f electron of trivalent Ce at the Fermi level, which can make an insulator a metal. A partly filled 4f shell has several states in r²SCAN, and a calculation can end in one that is up to 0.1 eV per atom above the lowest.", "The ground state leaves out spin–orbit coupling, which may narrow or close its gap.", "r²SCAN can choose the wrong magnetic order, or give one to a crystal that really has none."], "caution": "The crystal's structure or ground state is in some doubt; see the notes after the results.", "structure": {"cell": {"a": 7.206, "b": 12.516, "c": 6.995, "beta": 109.61}, "sites": [["Li", "2a", 0, 0, 0], ["Li", "4g", 0, 0.3176, 0], ["Ce", "2d", 0, 0.5, 0.5], ["Bi", "4h", 0, 0.165, 0.5], ["Se", "4i", 0.2469, 0, 0.7619], ["Se", "8j", 0.2463, 0.1684, 0.2394]], "relaxed_in": "r²SCAN", "starting_structure": "a calculated one from the Alexandria database"}, "values": {"filled_shells": {"Ce 5d": {"electrons_per_atom": 1.7, "centre_eV": null, "lower_mark_eV": null, "upper_mark_eV": -1.8}, "Ce 4f": {"electrons_per_atom": 1.2, "centre_eV": -0.24, "lower_mark_eV": -2.1, "upper_mark_eV": 0.0}, "Bi 6s": {"electrons_per_atom": 2.0, "centre_eV": -10.95, "lower_mark_eV": -14.1, "upper_mark_eV": -4.0}, "Bi 6p": {"electrons_per_atom": 2.2, "centre_eV": null, "lower_mark_eV": null, "upper_mark_eV": -3.0}, "Se 4p": {"electrons_per_atom": 4.8, "centre_eV": -2.85, "lower_mark_eV": -4.7, "upper_mark_eV": -1.6}}, "shares_within_0.3_eV_of_the_valence_band_top_percent": {"Ce 4f": 99}, "shares_within_0.3_eV_of_the_conduction_band_bottom_percent": {"Ce 4f": 87, "Se 4p": 5, "Bi 6p": 5, "the rest": 3}, "shares_of_the_highest_filled_state_percent": {"Ce 4f": 100}, "shares_of_the_lowest_empty_state_percent": {"Ce 4f": 62, "Bi 6p": 19, "Se 4p": 11, "the rest": 8}, "other_spins_edge_below_the_valence_band_top_eV": 0.96, "other_spins_edge_above_the_conduction_band_bottom_eV": 0.23, "top_and_bottom_have_opposite_spins": false}, "ground_state": {"method": "r²SCAN", "program": "our DFT code", "energy_above_hull_meV_per_atom": 0, "magnetic_order": "ferromagnetic", "kind_of_order_is_decided_in_this_method": false}, "notes_on_the_results": {"notes": ["Part of Ce 5d lies far down, among the s bands, which pull its lower mark down to −13.0 eV, and can pull its centre too, which comes out at −4.15 eV, so neither is given as a value.", "Part of Bi 6p lies far down, among the s bands, which pull its lower mark down to −11.1 eV, and can pull its centre too, which comes out at −4.73 eV, so neither is given as a value.", "The remaining notes are on the crystal's structure and ground state.", "The magnetic order is undecided, since the lowest states are too close to rank with confidence.", "The gap depends on the order: in r²SCAN and on the same k-points, another state, with opposed spins and no net moment, has a gap that is 0.06 eV wider.", "Beside the open 4f shell of trivalent Ce, the gap in r²SCAN usually opens at the 4f levels, and one of this size was typically a third of HSE06's in our tests."]}, "run_times": {"this_property": ["Our DFT code, r²SCAN single point with density of states (12 atoms, 5×5×5 k-mesh, 900-point k-mesh for the density of states, spin-polarised): 3.7 min on 16 vCPUs (Intel Xeon)."]}}